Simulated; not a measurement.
{"formula": "ErPt2", "space_group": "Fd-3m", "property": "relaxed structure and ground state", "method": {"name": "B3LYP", "program": "our DFT code", "in_general": "The crystal is relaxed with density functional theory in our DFT code, a plane-wave PAW code, using B3LYP, a hybrid functional that was fitted to molecules, with a fifth of exact exchange, with spin. DFT starts from a learned potential's guess (PET-MAD or PET-OMat) where that lies near the starting structure, and from the starting structure too where the guess goes far. A few collinear magnetic orders are tried wherever a moment survives, and the relaxation keeps the starting symmetry unless such an order lowers it. All this is at 0 K, for perfectly ordered crystals, without zero-point energy, spin–orbit coupling, a Hubbard U or long-range dispersion forces. Here r²SCAN relaxes each crystal first and searches its magnetic orders. B3LYP then relaxes it again on a coarser k-mesh, and its energy is corrected to the usual mesh by the change that r²SCAN shows between the two. In HSE06, where we tested it, that leaves an error of about 2 meV per atom in an insulator, and up to 20 in a metal. Where both functionals give a crystal no moments and a gap of over 0.15 eV, and r²SCAN shows that the coarser mesh displaces its structure, that is corrected in the same way.", "caveats": ["Holding 4f in the core can leave false steps in formation energy against La and Lu, which keep it in the valence. We haven't measured them in B3LYP. A frozen 4f shell overstates the lanthanides' contraction. In our r²SCAN tests against measured cells, insulators' volumes were typically 2% too large with Pr or Nd and 1 to 2% too small with Dy to Tm, against 0.5% too large with Y, La or Lu.", "Our PAW files hold the 4f electrons of Er in the core, as those of a trivalent ion, so its 4f moments and levels are left out unless a method treats that shell by name."]}, "notes": ["Er is calculated as trivalent, with its 4f electrons held in the core, so their moment and levels are left out. Its PAW file is pslibrary's, regenerated by Quantum ESPRESSO 7.5's atomic code with an added f projector that was set by agreement with VASP.", "Holding 4f in the core can leave false steps in formation energy against La and Lu, which keep it in the valence. We haven't measured them in B3LYP. A frozen 4f shell overstates the lanthanides' contraction. In our r²SCAN tests against measured cells, insulators' volumes were typically 2% too large with Pr or Nd and 1 to 2% too small with Dy to Tm, against 0.5% too large with Y, La or Lu.", "B3LYP began from r²SCAN's result, and ran on a coarser k-mesh. Its energy is corrected to the usual mesh by the change that r²SCAN shows between the two, which in a metal leaves it uncertain by 5 to 20 meV per atom."], "values": {"volume_Å3_per_atom": 19.04, "density_g_per_cm3": 16.21, "band_gap_eV": 0.0, "magnetic_order_without_4f_moments": "none"}, "structure": {"origin_choice": 2, "cell": {"a": 7.702}, "sites": [["Er", "8a", 0.125, 0.125, 0.125], ["Pt", "16d", 0.5, 0.5, 0.5]], "relaxed_in": "B3LYP", "starting_structure": "a measured one from the Crystallography Open Database", "before_relaxation": {"space_group": "Fd-3m", "origin_choice": 2, "cell": {"a": 7.575}, "sites": [["Er", "8a", 0.125, 0.125, 0.125], ["Pt", "16d", 0.5, 0.5, 0.5]]}}, "measured": ["Measured at an unlisted temperature: a = 7.575 Å (Transactions of the Metallurgical Society of AIME 236, 1509, 1966; COD 1524291). The relaxed volume is 5.1% larger."], "notes_on_the_results": {"notes": ["Relaxed ErPt₂: space group Fd-3m, 6 atoms in the primitive cell, 19.04 Å³ per atom, 16.21 g/cm³", "Neighbours: Er has 12 Pt at 3.19 Å and 4 Er at 3.34 Å. Pt has 6 Pt at 2.72 Å and 6 Er at 3.19 Å [icosahedron].", "Formation energy: −1.262 eV per atom, from hcp Er (space group P6_3/mmc) and fcc Pt (space group Fm-3m, ferromagnetic in the lowest state that our search found in B3LYP, unlike the real metal).", "Magnetism: no moments. Er's 4f moment is left out, since its 4f electrons are held in the core. No lower state with moments came from a search in r²SCAN, or from a start with high spins in B3LYP.", "r²SCAN had relaxed the crystal to 18.29 Å³ per atom.", "Band gap (B3LYP): none, so it is a metal."]}, "run_times": {"this_calculation": ["Our DFT code, r²SCAN single point, 13 runs: from 3 s (6 atoms, 5×5×5 k-mesh) to 21 s (12 atoms, 256 k-points, spin-polarised, light settings) on 4 vCPUs (Intel Xeon), summing to 1.7 min.", "Our DFT code, r²SCAN single point (12 atoms, 216 k-points, spin-polarised, light settings): 21 s on 16 vCPUs (Intel Xeon).", "Our DFT code, r²SCAN relaxation (6 atoms, 7×7×7 k-mesh, 5 steps): 7 s on 4 vCPUs (Intel Xeon).", "Our DFT code, B3LYP single point, 3 runs (6 atoms, 5×5×5 k-mesh): from 37 s to 77 s (spin-polarised) on 16 vCPUs (AMD EPYC), summing to 3.0 min.", "Our DFT code, B3LYP relaxation (6 atoms, 5×5×5 k-mesh, 5 steps): 65 s on 16 vCPUs (AMD EPYC).", "Together these used 78 vCPU-minutes."]}}